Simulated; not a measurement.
{"series": "H in the O vacancy → the vacancy + H on a nearby anion, in a cell of charge +1, at the vacancy that O65 leaves in a stack of amorphous HfO₂ on amorphous InGa₃Zn₂O₈, and in stacks made from the same glass, by the channel's share of In among In and Ga", "what_changes": "the channel's share of In among In and Ga, and with it the glass's own bonds and built-in field, as it rearranged when its cations were replaced. So a change between members is partly an accident of this small cell, and needn't have the sign of the mean over a film", "about": "These values are gathered from the members' own records, and the series may have further members that aren't given here. A pair of members is compared in the methods that have both. The methods disagree on it if two put it in opposite orders, each by more than any stated margin, and it's otherwise too close to tell if one is within that margin. Signs are counted likewise. A percentage is null where the mean size is within the margin. Agreement between methods doesn't show that they're right.", "quantities": [{"quantity": "the barrier from the start, in eV", "methods_and_checks": ["Plane-wave PAW DFT, with waves that fade out about a cutoff of 510 eV and end at 561, the one k-point (¼, ¼, ¼) and 0.01 eV of Gaussian smearing. A learned potential proposed each route, and r²SCAN and HSE06 each relaxed its ends and its elastic band, unless a member's note says otherwise. The other hybrids are single points on HSE06's path, and the other functionals on r²SCAN's. Each member has its own lowest route, so the partner atoms can differ, as well as what the series changes. A route has a start and an end. Each is this route's own local minimum, with the reactants or the products side by side, and their lowest form can lie well under it. Against 10 measured activation energies of H₂'s reaction with dangling bonds and of the H's loss, with zero-point terms, HSE06 was 0.35 eV off on average (16% of their size). That missed our marks, but beat predicting no change between like cases. The others' mean misses were: HISS 0.36 eV (17%), r²SCAN 0.39 eV (18%). At the Si and Ge of a channel, its barriers counted from H₂ in the gas were on average 0.33 eV too low (21%), and its energies to free an H atom 0.48 eV too high (18%). Some of the measured barriers count from H₂ dissolved in the oxide, which could move that first error by 0.1 eV (6%) either way. Those are all in Si, SiGe, SiC or SiO₂, and no other material's, passivant's or step's energy was checked."], "members": [{"member": "25%: a vacancy of O, with amorphous InGa₃Zn₂O₈", "note": "In r²SCAN another route's end, with the products placed otherwise, lies 0.33 eV under this one's, so the barrier from there is that much higher. The two paths differ in whether Ga14–O115, Ga19–O121 and Ga14–O121 change, so some of the functionals' spread may come from that.", "HSE06": 1.13, "HISS": 1.36, "r²SCAN": 1.07}, {"member": "50%: a vacancy of O, with amorphous InGaZnO₄", "note": "The two paths differ in whether Ga14–O236, Ga19–O121 and Zn54–O236 change, so some of the functionals' spread may come from that.", "HSE06": 1.34, "HISS": 1.55, "r²SCAN": 1.35}, {"member": "75%: a vacancy of O, with amorphous In₃GaZn₂O₈", "note": "The two paths differ in whether Zn49–O99 changes, so some of the functionals' spread may come from that.", "HSE06": 1.27, "HISS": 1.39, "r²SCAN": 1.32}], "agreement": {"margin": 0.05, "all methods": {"on_each_member's_sign": {"agree": 3, "disagree": 0}, "on_each_pair's_order": {"agree": 1, "disagree": 0, "too_close_to_tell": 2}}, "HISS against HSE06": {"on_each_member's_sign": {"agree": 3, "disagree": 0}, "on_each_pair's_order": {"agree": 2, "disagree": 0, "too_close_to_tell": 1}, "mean_difference": 0.187, "mean_absolute_difference_as_percent_of_the_mean_size": 15.0, "mean_absolute_difference_in_changes_between_members_as_percent_of_their_mean_size": 52.4}, "r²SCAN against HSE06": {"on_each_member's_sign": {"agree": 3, "disagree": 0}, "on_each_pair's_order": {"agree": 2, "disagree": 0, "too_close_to_tell": 1}, "mean_difference": 0.0, "mean_absolute_difference_as_percent_of_the_mean_size": 3.2, "mean_absolute_difference_in_changes_between_members_as_percent_of_their_mean_size": 52.4}}}, {"quantity": "the reverse barrier, in eV", "methods_and_checks": ["Plane-wave PAW DFT, with waves that fade out about a cutoff of 510 eV and end at 561, the one k-point (¼, ¼, ¼) and 0.01 eV of Gaussian smearing. A learned potential proposed each route, and r²SCAN and HSE06 each relaxed its ends and its elastic band, unless a member's note says otherwise. The other hybrids are single points on HSE06's path, and the other functionals on r²SCAN's. Each member has its own lowest route, so the partner atoms can differ, as well as what the series changes. A route has a start and an end. Each is this route's own local minimum, with the reactants or the products side by side, and their lowest form can lie well under it. Against 10 measured activation energies of H₂'s reaction with dangling bonds and of the H's loss, with zero-point terms, HSE06 was 0.35 eV off on average (16% of their size). That missed our marks, but beat predicting no change between like cases. The others' mean misses were: HISS 0.36 eV (17%), r²SCAN 0.39 eV (18%). At the Si and Ge of a channel, its barriers counted from H₂ in the gas were on average 0.33 eV too low (21%), and its energies to free an H atom 0.48 eV too high (18%). Some of the measured barriers count from H₂ dissolved in the oxide, which could move that first error by 0.1 eV (6%) either way. Those are all in Si, SiGe, SiC or SiO₂, and no other material's, passivant's or step's energy was checked."], "members": [{"member": "25%: a vacancy of O, with amorphous InGa₃Zn₂O₈", "note": "In r²SCAN another route's end, with the products placed otherwise, lies 0.33 eV under this one's, so the barrier from there is that much higher. The two paths differ in whether Ga14–O115, Ga19–O121 and Ga14–O121 change, so some of the functionals' spread may come from that.", "HSE06": 1.11, "HISS": 1.28, "r²SCAN": 0.96}, {"member": "50%: a vacancy of O, with amorphous InGaZnO₄", "note": "The two paths differ in whether Ga14–O236, Ga19–O121 and Zn54–O236 change, so some of the functionals' spread may come from that.", "HSE06": 1.81, "HISS": 2.24, "r²SCAN": 1.56}, {"member": "75%: a vacancy of O, with amorphous In₃GaZn₂O₈", "note": "The two paths differ in whether Zn49–O99 changes, so some of the functionals' spread may come from that.", "HSE06": 0.68, "HISS": 0.74, "r²SCAN": 0.54}], "agreement": {"margin": 0.05, "all methods": {"on_each_member's_sign": {"agree": 3, "disagree": 0}, "on_each_pair's_order": {"agree": 3, "disagree": 0}}, "HISS against HSE06": {"on_each_member's_sign": {"agree": 3, "disagree": 0}, "on_each_pair's_order": {"agree": 3, "disagree": 0}, "mean_difference": 0.22, "mean_absolute_difference_as_percent_of_the_mean_size": 18.3, "mean_absolute_difference_in_changes_between_members_as_percent_of_their_mean_size": 32.7}, "r²SCAN against HSE06": {"on_each_member's_sign": {"agree": 3, "disagree": 0}, "on_each_pair's_order": {"agree": 3, "disagree": 0}, "mean_difference": -0.18, "mean_absolute_difference_as_percent_of_the_mean_size": 15.0, "mean_absolute_difference_in_changes_between_members_as_percent_of_their_mean_size": 9.7}}}, {"quantity": "the reaction energy, in eV", "methods_and_checks": ["Plane-wave PAW DFT, with waves that fade out about a cutoff of 510 eV and end at 561, the one k-point (¼, ¼, ¼) and 0.01 eV of Gaussian smearing. A learned potential proposed each route, and r²SCAN and HSE06 each relaxed its ends and its elastic band, unless a member's note says otherwise. The other hybrids are single points on HSE06's path, and the other functionals on r²SCAN's. Each member has its own lowest route, so the partner atoms can differ, as well as what the series changes. A route has a start and an end. Each is this route's own local minimum, with the reactants or the products side by side, and their lowest form can lie well under it. Against 10 measured activation energies of H₂'s reaction with dangling bonds and of the H's loss, with zero-point terms, HSE06 was 0.35 eV off on average (16% of their size). That missed our marks, but beat predicting no change between like cases. The others' mean misses were: HISS 0.36 eV (17%), r²SCAN 0.39 eV (18%). At the Si and Ge of a channel, its barriers counted from H₂ in the gas were on average 0.33 eV too low (21%), and its energies to free an H atom 0.48 eV too high (18%). Some of the measured barriers count from H₂ dissolved in the oxide, which could move that first error by 0.1 eV (6%) either way. Those are all in Si, SiGe, SiC or SiO₂, and no other material's, passivant's or step's energy was checked."], "members": [{"member": "25%: a vacancy of O, with amorphous InGa₃Zn₂O₈", "note": "In r²SCAN another route's end, with the products placed otherwise, lies 0.33 eV under this one's, so the barrier from there is that much higher. The two paths differ in whether Ga14–O115, Ga19–O121 and Ga14–O121 change, so some of the functionals' spread may come from that.", "HSE06": 0.02, "HISS": 0.08, "r²SCAN": 0.11}, {"member": "50%: a vacancy of O, with amorphous InGaZnO₄", "note": "The two paths differ in whether Ga14–O236, Ga19–O121 and Zn54–O236 change, so some of the functionals' spread may come from that.", "HSE06": -0.47, "HISS": -0.69, "r²SCAN": -0.21}, {"member": "75%: a vacancy of O, with amorphous In₃GaZn₂O₈", "note": "The two paths differ in whether Zn49–O99 changes, so some of the functionals' spread may come from that.", "HSE06": 0.6, "HISS": 0.65, "r²SCAN": 0.77}], "agreement": {"margin": 0.05, "all methods": {"on_each_member's_sign": {"agree": 2, "disagree": 0, "too_close_to_tell": 1}, "on_each_pair's_order": {"agree": 3, "disagree": 0}}, "HISS against HSE06": {"on_each_member's_sign": {"agree": 2, "disagree": 0, "too_close_to_tell": 1}, "on_each_pair's_order": {"agree": 3, "disagree": 0}, "mean_difference": -0.0367, "mean_absolute_difference_as_percent_of_the_mean_size": 30.3, "mean_absolute_difference_in_changes_between_members_as_percent_of_their_mean_size": 26.2}, "r²SCAN against HSE06": {"on_each_member's_sign": {"agree": 2, "disagree": 0, "too_close_to_tell": 1}, "on_each_pair's_order": {"agree": 3, "disagree": 0}, "mean_difference": 0.173, "mean_absolute_difference_as_percent_of_the_mean_size": 47.7, "mean_absolute_difference_in_changes_between_members_as_percent_of_their_mean_size": 15.9}}}]}